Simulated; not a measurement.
{"material": "amorphous SiO₂/largely crystalline HfO₂ with an oxide layer of 50% Ca and 50% Pr", "family": "dipole layers between amorphous silica and largely crystalline hafnia", "design": {"dopant": "Pr", "codopant": "Ca", "share": 50}, "added_cations_1e14_per_cm2": {"Ca": 3.63, "Pr": 3.63}, "method": "Learned potentials made this structure. NEP89 quenched the two films, and PET-MAD relaxed them, and then, with every mass set to 25 u, melted the middle of the stack at 5000 K, held it at 3200 K for 4.5 ps, cooled it to 1400 K in 9 ps and then to 100 K, and relaxed it. r²SCAN in our DFT code at 500 eV (PAW, Γ point, dipole correction) then relaxed it for up to 12 steps, towards 0.12 eV/Å. Atoms tagged 0 stayed where the potentials put them, and those tagged 2 moved as one body. The undoped stacks' and crystalline oxides' values were calculated beforehand in our DFT code, with the same PAW files. A threshold shift is the vacuum step of a blank, which is the same stack with a layer of HfO₂, less this stack's. The learned potential is poor for open 4f shells, so it melted La in place of Pr, and only the DFT relaxation tells the two apart. There Pr is trivalent, with its 4f electrons held in the core, so their levels are left out of the gap.", "check_against_measurements": "This method missed its check: for six elements, differences between mean shifts were 0.32 V off, where 0.25 was allowed and predicting no change gives 0.44. That supports a large change's direction, and not its size. The other quantities are unchecked. No measured shift was compared for Ca. No measured shift was compared for Pr.", "limits": "There is no silicon channel, gate metal or fixed charge, and the layer was put at the interface by hand. The potentials have no explicit long-range electrostatics. PET-MAD's energies favour large dipoles more than r²SCAN's do, so it probably exaggerates differences between layers. The slab's free faces can set its gap. The melt's height is fixed by an assumed volume for each oxide, which the added thickness mostly repeats.", "note": "This is one small glass. Its step scatters from glass to glass by 0.6 to 1.2 V, depending on the layer, so only the mean of many is a prediction. A state's shares are as our DFT code divides it among the atoms, and another division would give other shares.", "caution": "Some of these results are doubtful; see the notes after them.", "zero_of_the_shifts": "The blank only adds HfO₂ to HfO₂, which should shift nothing, yet its vacuum step lies 0.26 ± 0.05 V from that of the stack with no layer, for an unknown cause. So the zero of these shifts is unsure by about that much, and those from the blank were mostly more negative than the measured ones.", "threshold_shift_of_all_cells_V": {"mean": -0.807, "standard_error": 0.086, "cells": 125, "mean_from_the_stack_with_no_layer": -0.549}, "r2SCAN": {"vacuum_step_hafnia_less_silica_eV": -0.252, "slab_gap_eV": 4.174, "highest_filled_state_shares": {"Si": 0.0, "O": 0.93, "Hf": 0.03, "Pr": 0.01, "Ca": 0.02}, "lowest_empty_state_shares": {"Si": 0.25, "O": 0.69, "Hf": 0.0, "Pr": 0.01, "Ca": 0.04}, "threshold_shift_V": -1.614, "largest_force_left_eV_per_angstrom": 1.205, "dopants": {"Ca": {"effective_coordination_number": 4.62, "oxygen_bond_angstrom": 2.31, "share_of_its_oxygens_on_Si": 0.55, "share_of_its_oxygens_on_Hf": 0.5}, "Pr": {"effective_coordination_number": 5.34, "oxygen_bond_angstrom": 2.408, "share_of_its_oxygens_on_Si": 0.53, "share_of_its_oxygens_on_Hf": 0.47}}, "Si_O_Si_bridges": 41, "oxygens_on_one_Si": 14, "O_O_bonds": 0}, "structure_from_the_learned_potentials": {"cell_angstrom": [10.5, 10.5, 29.0], "elements": "Si O O O O Si O Si O O O O O O O O Si O O O O Si Si O Si Si Si Si O O O O O O O O O Si O O O Si Si O O O Si O Si Si Si Si O O Si O O O O O O O Si Si O O Si Si O Si O O O O O O O Hf O O O O O O Hf Hf Hf Hf Hf Hf Hf O O Hf Hf Hf Hf Hf Hf Hf Hf Hf Hf O O O O O Hf O O O Hf O O Hf O O O O O O O O O O O O O Hf O O Hf O O O O O Hf O O O O O Pr Ca Pr O O Pr O O Ca Pr O Ca Ca O O O O O", "tags": "000001100110010111111111100010001000000110111110011101001001010011111110221112121112121112222121111112212212211121221112221222122211222211122112111111111111111111", "positions_angstrom": [[9.438, 1.567, 7.338], [3.667, 6.087, 7.497], [10.252, 8.343, 5.717], [7.912, 2.169, 7.49], [0.241, 3.894, 8.619], [0.955, 6.878, 11.495], [4.474, 0.697, 14.151], [0.986, 3.529, 7.245], [6.335, 0.138, 7.252], [4.526, 4.458, 10.763], [4.305, 9.105, 12.471], [3.45, 8.221, 9.02], [4.907, 9.695, 5.36], [1.144, 1.883, 10.831], [9.073, 8.654, 8.216], [2.465, 0.365, 12.481], [0.472, 9.117, 16.363], [7.251, 0.116, 10.742], [0.929, 5.42, 10.623], [3.871, 7.346, 14.362], [2.48, 7.162, 11.998], [5.455, 5.714, 10.838], [3.974, 6.101, 15.493], [10.478, 6.75, 12.758], [10.112, 4.924, 9.711], [6.342, 1.71, 7.607], [2.511, 9.424, 8.43], [1.383, 8.343, 5.92], [8.205, 9.362, 12.956], [2.467, 2.821, 7.368], [5.47, 8.047, 7.3], [5.261, 2.635, 6.791], [7.044, 2.645, 11.425], [9.355, 0.16, 6.557], [1.267, 4.969, 6.571], [10.402, 2.577, 6.482], [9.43, 6.233, 8.957], [3.481, 10.419, 5.772], [10.253, 1.352, 8.731], [1.708, 10.262, 9.529], [5.432, 6.566, 9.446], [2.72, 5.62, 6.25], [4.077, 0.2, 12.678], [9.156, 4.094, 10.701], [5.922, 1.812, 9.182], [5.107, 6.704, 12.113], [1.534, 1.707, 12.457], [7.583, 8.795, 5.972], [6.082, 9.27, 6.437], [6.274, 1.406, 10.723], [3.891, 7.576, 12.748], [9.466, 7.771, 9.513], [2.229, 6.995, 5.487], [8.392, 8.201, 10.659], [9.071, 9.065, 6.628], [2.196, 9.582, 5.202], [2.46, 2.979, 12.819], [1.453, 8.596, 7.526], [3.56, 4.339, 5.584], [7.02, 5.362, 11.143], [3.37, 10.364, 7.412], [0.415, 7.873, 10.299], [4.518, 7.212, 8.309], [3.714, 2.834, 6.271], [9.849, 10.375, 10.899], [8.08, 4.343, 13.243], [8.419, 9.705, 11.42], [7.83, 4.032, 11.701], [0.174, 1.565, 13.234], [0.436, 0.66, 10.01], [4.894, 1.036, 11.513], [3.457, 1.497, 5.341], [0.277, 9.844, 21.772], [3.782, 2.07, 21.98], [0.186, 6.376, 18.193], [3.652, 8.816, 18.175], [3.765, 0.989, 18.048], [7.28, 0.598, 23.361], [5.332, 6.041, 19.485], [7.276, 9.844, 21.773], [2.036, 0.766, 19.868], [7.295, 6.424, 18.013], [9.044, 0.778, 19.918], [5.528, 7.005, 23.791], [7.15, 4.969, 19.63], [3.78, 0.597, 23.359], [9.018, 2.3, 18.404], [7.293, 10.182, 19.694], [2.028, 7.492, 18.235], [2.029, 8.436, 22.256], [9.029, 3.189, 22.276], [9.027, 4.563, 23.745], [2.03, 1.748, 23.796], [8.99, 7.446, 18.549], [5.529, 8.435, 22.256], [0.294, 10.215, 19.687], [2.046, 2.27, 18.314], [5.521, 2.224, 18.284], [5.629, 7.758, 18.04], [3.834, 4.74, 19.718], [3.775, 10.166, 19.664], [7.278, 5.855, 23.371], [3.778, 5.855, 23.37], [5.606, 8.725, 19.938], [9.028, 7.004, 23.791], [5.527, 9.809, 23.723], [8.758, 2.313, 16.334], [2.026, 4.563, 23.745], [5.53, 3.187, 22.277], [1.266, 7.705, 16.185], [7.553, 8.945, 18.095], [0.257, 3.599, 18.125], [0.278, 5.854, 23.369], [2.005, 3.486, 20.104], [3.777, 4.595, 21.791], [0.28, 0.598, 23.359], [9.04, 3.516, 20.102], [5.696, 8.926, 16.379], [7.304, 1.035, 18.125], [0.278, 4.596, 21.79], [5.528, 4.563, 23.745], [7.279, 4.597, 21.79], [1.908, 8.659, 20.044], [0.279, 2.073, 21.981], [9.032, 9.808, 23.724], [2.027, 7.004, 23.789], [2.688, 5.161, 15.198], [3.779, 7.318, 21.974], [0.278, 7.318, 21.973], [9.029, 8.434, 22.256], [8.933, 6.006, 19.953], [5.56, 3.504, 20.145], [2.031, 3.187, 22.276], [9.03, 1.747, 23.798], [7.278, 7.318, 21.973], [7.281, 2.073, 21.982], [8.827, 6.172, 15.199], [5.517, 0.773, 19.851], [0.258, 4.874, 19.638], [5.532, 1.747, 23.798], [2.03, 9.81, 23.724], [2.243, 5.964, 19.494], [9.094, 8.709, 20.14], [3.774, 9.843, 21.771], [3.919, 3.073, 14.955], [7.493, 4.334, 15.767], [8.102, 6.891, 13.324], [5.313, 5.188, 15.285], [0.253, 1.111, 18.088], [0.198, 1.55, 15.448], [9.552, 9.593, 15.786], [3.841, 3.555, 18.126], [0.577, 6.009, 14.936], [7.307, 10.494, 15.976], [7.229, 3.654, 18.135], [3.775, 10.079, 16.088], [2.588, 3.734, 10.668], [5.657, 2.051, 16.289], [0.241, 8.916, 18.037], [3.907, 6.683, 17.044], [2.17, 2.413, 16.281], [1.573, 10.212, 15.999]]}, "structure_after_r2SCAN": {"cell_angstrom": [10.5, 10.5, 29.0], "elements": "Si O O O O Si O Si O O O O O O O O Si O O O O Si Si O Si Si Si Si O O O O O O O O O Si O O O Si Si O O O Si O Si Si Si Si O O Si O O O O O O O Si Si O O Si Si O Si O O O O O O O Hf O O O O O O Hf Hf Hf Hf Hf Hf Hf O O Hf Hf Hf Hf Hf Hf Hf Hf Hf Hf O O O O O Hf O O O Hf O O Hf O O O O O O O O O O O O O Hf O O Hf O O O O O Hf O O O O O Pr Ca Pr O O Pr O O Ca Pr O Ca Ca O O O O O", "tags": "000001100110010111111111100010001000000110111110011101001001010011111110221112121112121112222121111112212212211121221112221222122211222211122112111111111111111111", "positions_angstrom": [[9.438, 1.567, 7.338], [3.667, 6.087, 7.497], [10.252, 8.343, 5.717], [7.912, 2.169, 7.49], [0.241, 3.894, 8.619], [0.958, 6.851, 11.42], [4.824, 0.372, 13.971], [0.986, 3.529, 7.245], [6.335, 0.138, 7.252], [4.7, 4.468, 10.509], [4.122, 9.113, 12.142], [3.45, 8.221, 9.02], [4.907, 9.695, 5.36], [1.411, 1.926, 10.58], [9.073, 8.654, 8.216], [2.594, 0.646, 12.61], [0.387, 8.748, 15.667], [7.385, 0.321, 10.518], [0.928, 5.41, 10.559], [3.769, 7.308, 14.066], [2.515, 7.087, 11.721], [5.576, 5.737, 10.717], [3.852, 5.949, 15.053], [10.506, 6.777, 12.693], [10.108, 4.922, 9.698], [6.342, 1.71, 7.607], [2.511, 9.424, 8.43], [1.383, 8.343, 5.92], [7.987, 9.688, 12.855], [2.467, 2.821, 7.368], [5.47, 8.047, 7.3], [5.261, 2.635, 6.791], [7.068, 2.759, 11.52], [9.355, 0.16, 6.557], [1.267, 4.969, 6.571], [10.402, 2.577, 6.482], [9.43, 6.233, 8.957], [3.481, 10.419, 5.772], [10.253, 1.352, 8.731], [1.702, 10.206, 9.543], [5.545, 6.626, 9.358], [2.72, 5.62, 6.25], [4.176, 0.186, 12.515], [9.183, 4.063, 10.678], [5.928, 1.952, 9.158], [5.129, 6.725, 11.931], [1.751, 2.016, 12.206], [7.583, 8.795, 5.972], [6.082, 9.27, 6.437], [6.349, 1.564, 10.676], [3.869, 7.555, 12.466], [9.455, 7.777, 9.515], [2.229, 6.995, 5.487], [8.43, 8.327, 10.671], [9.071, 9.065, 6.628], [2.196, 9.582, 5.202], [2.789, 3.21, 12.385], [1.453, 8.596, 7.526], [3.56, 4.339, 5.584], [7.127, 5.448, 11.044], [3.37, 10.364, 7.412], [0.406, 7.882, 10.26], [4.518, 7.212, 8.309], [3.714, 2.834, 6.271], [9.937, 10.487, 10.983], [8.193, 4.607, 13.213], [8.423, 9.87, 11.322], [7.899, 4.169, 11.703], [0.314, 2.202, 12.844], [0.502, 0.704, 9.993], [4.988, 1.06, 11.407], [3.457, 1.497, 5.341], [0.17, 9.664, 21.072], [3.674, 1.891, 21.28], [0.183, 6.132, 17.504], [3.56, 8.657, 17.54], [3.706, 0.837, 17.317], [7.173, 0.418, 22.661], [5.208, 5.862, 18.957], [7.169, 9.664, 21.074], [1.92, 0.55, 19.135], [7.039, 6.148, 17.366], [8.921, 0.589, 19.242], [5.421, 6.825, 23.092], [7.026, 4.803, 18.991], [3.672, 0.417, 22.659], [8.89, 2.086, 17.745], [7.227, 9.926, 18.996], [1.946, 7.313, 17.694], [1.921, 8.256, 21.556], [8.922, 3.009, 21.576], [8.92, 4.383, 23.046], [1.923, 1.568, 23.096], [8.84, 7.146, 17.612], [5.422, 8.255, 21.556], [0.133, 9.973, 18.986], [1.918, 2.049, 17.629], [5.439, 2.038, 17.681], [5.532, 7.55, 17.463], [3.709, 4.559, 19.004], [3.692, 10.034, 18.981], [7.171, 5.675, 22.671], [3.671, 5.675, 22.67], [5.501, 8.547, 19.297], [8.921, 6.824, 23.092], [5.42, 9.629, 23.023], [8.627, 2.102, 15.677], [1.919, 4.383, 23.045], [5.423, 3.007, 21.577], [1.312, 7.406, 15.582], [7.423, 8.671, 17.423], [0.114, 3.459, 17.376], [0.171, 5.674, 22.669], [1.895, 3.271, 19.378], [3.67, 4.415, 21.091], [0.172, 0.418, 22.66], [8.997, 3.299, 19.443], [5.645, 8.634, 15.702], [7.169, 0.795, 17.435], [0.17, 4.416, 21.09], [5.421, 4.383, 23.045], [7.172, 4.417, 21.09], [1.772, 8.483, 19.381], [0.172, 1.893, 21.281], [8.924, 9.628, 23.024], [1.92, 6.824, 23.09], [2.582, 5.01, 14.79], [3.672, 7.139, 21.275], [0.17, 7.138, 21.273], [8.922, 8.254, 21.557], [8.835, 5.791, 19.126], [5.41, 3.296, 19.44], [1.923, 3.007, 21.576], [8.922, 1.567, 23.098], [7.171, 7.138, 21.274], [7.174, 1.893, 21.282], [8.896, 6.399, 15.519], [5.432, 0.577, 19.202], [0.145, 4.665, 18.962], [5.424, 1.568, 23.099], [1.923, 9.63, 23.025], [2.126, 5.785, 18.956], [8.999, 8.504, 19.398], [3.667, 9.663, 21.072], [3.802, 2.97, 14.658], [7.232, 4.054, 15.324], [8.439, 7.216, 13.529], [5.168, 5.048, 14.791], [0.116, 0.908, 17.405], [-0.002, 1.139, 14.855], [9.452, 9.101, 14.986], [3.726, 3.386, 17.367], [0.444, 5.276, 15.358], [6.979, 10.458, 15.177], [7.171, 3.428, 17.572], [3.566, 9.4, 15.356], [2.738, 3.884, 10.28], [5.753, 2.154, 15.675], [0.106, 8.673, 17.331], [3.806, 6.454, 16.62], [1.854, 2.256, 15.62], [1.428, 9.918, 15.341]]}, "notes_on_the_results": {"known_limit": "Where our DFT code holds a lanthanide's 4f shell in the core, it uses pslibrary's PAW files with an added f projector. That projector was set by agreement with VASP, so a repeat in VASP isn't wholly independent. "}, "run_times": ["melt and quench of 2 cells with the learned potential PET-MAD, 64 runs (162 atoms): 2,072 to 5,404 s each on 4 vCPUs (AMD EPYC, Intel Xeon).", "r²SCAN relaxation in our DFT code, 126 runs (162 atoms): 146 to 1,388 s each on 16 vCPUs (AMD EPYC, Intel Xeon).", "HSE06 single point in our DFT code, 4 runs (162 atoms): 453 to 1,267 s each on 16 vCPUs (AMD EPYC, Intel Xeon)."]}